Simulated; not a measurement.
{"formula": "Ca2VO4Cl", "space_group": "Pbcm", "property": "point defect", "of": {"defect": "O on Cl's site"}, "method": {"name": "HSE06 supercell at one k-point, with the atoms held where r²SCAN left them after a search in PBEsol, and corrected for its size", "program": "VASP 6.6.1, with our DFT code for the band gap and the permittivities, and pydefect 0.10.1 for the correction"}, "notes": ["Charges from +3 to −1 were calculated, in a supercell of 64 atoms whose images lie 9.5 Å apart. There, at one mean-value k-point, away from Γ, VASP relaxed 17 defect structures with PBEsol, and then, with r²SCAN, the best at each charge that the defect held. A relaxation stops, often at its first step in the second functional, once it is predicted to gain under 4 meV more in the first or 8 meV in the second, and that gain is counted. One that runs out of steps may have up to 50 meV left. The size correction (after Kumagai and Oba) uses a static permittivity of 8.7 to 11.1 by axis.", "Only the nearest neighbours are listed, so longer bonds may be left out.", "In such a compound of V, HSE06's gap may be too wide as well as too narrow, and the levels' depths err with it.", "The remaining notes are on the crystal's structure and ground state.", "In our tests on thirteen oxides of pentavalent V, the gap in r²SCAN was from 13% narrower than the measured one to 30% wider, and more often wider."], "caution": "Some of these results are doubtful; see the notes after them.", "structure": {"cell": {"a": 6.291, "b": 7.13, "c": 11.036}, "sites": [["Ca", "4c", 0.1207, 0.25, 0], ["Ca", "4d", 0.3603, 0.528, 0.25], ["V", "4c", 0.6258, 0.25, 0], ["O", "8e", 0.2107, 0.5651, 0.0286], ["O", "8e", 0.464, 0.231, 0.624], ["Cl", "4d", 0.0146, 0.808, 0.25]], "relaxed_in": "r²SCAN", "starting_structure": "a measured one from the Crystallography Open Database"}, "values": {"host_band_gap_eV": 4.93, "stable_charges": [1, 0, -1], "transition_levels": [{"charges": "+1/0", "above_valence_band_eV": 1.61, "below_conduction_band_eV": 3.32}, {"charges": "0/-1", "above_valence_band_eV": 2.71, "below_conduction_band_eV": 2.22}]}, "ground_state": {"method": "r²SCAN", "program": "our DFT code", "energy_above_hull_meV_per_atom": 0, "magnetic_order": "none"}, "notes_on_the_results": {"notes": ["VASP then ran HSE06 on four of the defect's structures and on the perfect cell, with the atoms held. Those are the states that were stable in r²SCAN or might become so, and the hybrid hasn't tested any other charge. The valence-band top is the perfect cell's highest level, moved by r²SCAN's step from its k-point to the true top, and the gap of 4.9 eV is HSE06's by our DFT code.", "As the Fermi level rises through the gap, the defect's charge goes from +1 to 0, then −1. (+1/0) lies 1.61 eV above the valence-band top and 3.32 eV below the conduction-band bottom. (0/−1) lies 2.71 eV above the valence-band top and 2.22 eV below the conduction-band bottom.", "Counting from the valence-band top, the study from r²SCAN's energies, in the same gap, has (+2/+1) at 0.12 eV; (+1/0) at 1.42 eV; (0/−1) at 2.58 eV.", "At a charge of −1, it has 3 Ca at 2.20 to 2.25 Å and 8 O at 2.95 to 3.56 Å, where Cl had 4 Ca at 2.83 to 2.95 Å and 8 O at 3.24 to 3.43 Å (of which 1 Ca is now 3.34 Å away), and lies 0.5 Å off the site. At a charge of 0, with one unpaired electron and 94% of the atoms' spin on one O, it has 3 Ca at 2.38 to 2.51 Å and 8 O at 2.88 to 3.53 Å, where Cl had 4 Ca at 2.83 to 2.95 Å and 8 O at 3.24 to 3.43 Å (of which 1 Ca is now 3.40 Å away), and lies 0.5 Å off the site. At a charge of +1, it has 1 Cl at 1.70 Å, 4 Ca at 2.65 to 3.14 Å and 8 O at 2.99 to 3.61 Å, where Cl had 4 Ca at 2.83 to 2.95 Å and 8 O at 3.24 to 3.43 Å, and lies 0.5 Å off the site, and one Cl atom has moved 1.7 Å towards the defect's site.", "At a charge of +2, HSE06 leaves a force of 1.4 eV/Å, net of any in the perfect cell, on an atom of a localised state that misses being stable by 0.16 eV, so that state might gain up to some tenths of an eV by relaxing."], "on_the_method": {"known_error": "This sort of defect wasn't checked systematically, but donors' levels deeper than 0.1 eV were 0.3 eV from measured ones on average, and anion vacancies' 0.5 eV."}}, "run_times": {"this_property": ["Our DFT code, r²SCAN single point (32 atoms, 24 k-points): 44 s on 4 vCPUs (Intel Xeon).", "Our DFT code, HSE06 single point with band energies (32 atoms, 12 k-points, bands at 1 k-point): 3.4 min on 16 vCPUs (Intel Xeon).", "Our DFT code, r²SCAN single point with band energies (32 atoms, 54 k-points, bands at 4 k-points): 11 s on 16 vCPUs (Intel Xeon).", "Our DFT code, r²SCAN DFPT Γ-point phonons, permittivity and Born charges with their ground state (32 atoms, 24 k-points, further k-points of its own for the field's response): 2.1 min on 16 vCPUs (Intel Xeon).", "pydefect, finite-size charge corrections, 21 runs: 2 to 3 s each on 4 vCPUs (AMD EPYC), summing to 49 s.", "Its runs, timed or not, include those on the perfect crystal, and the semilocal search for the defect's structures."]}}